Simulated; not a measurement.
{"formula": "Er5Pd2In4", "space_group": "Pbam", "property": "electric field gradients and quadrupole couplings", "method": {"name": "r²SCAN", "program": "our DFT code", "known_error": "In our tests on 74 crystals, 83 quadrupole couplings of various elements lay typically 10% from the measured ones, and within 25% four times in five, though small ones can be far off."}, "notes": ["The gradients are for atoms at rest. Vzz is the tensor's principal value of largest size. A coupling is the size of eQVzz/h, for the isotope's tabulated quadrupole moment Q (Stone, IAEA, INDC(NDS)-0833, 2021). A site's number counts its element's sites in the structure's order.", "Spin–orbit coupling is left out, which can move the gradients at and beside In. In our tests it moved some heavy elements' by next to nothing, and Bi's in Bi₂Se₃ by over half.", "The gradient at Pd is what is left of large parts that cancel. In our repeats of gradients over 0.3 × 10²¹ V/m² that passed our other checks, our DFT code's and VASP's sizes differed by over a quarter at 3 of 36 sites of Pd and 12 of 55 of Pt.", "In our tests on five metals of lanthanides with 4f in the core, each relaxed in both codes, our DFT code's and VASP's gradients at atoms other than the lanthanide and Pt differed by up to a quarter, and small ones and their asymmetries by more.", "Any hyperfine field from the 4f moments of Er is left out.", "The remaining notes are on the crystal's structure and ground state.", "Er is calculated as trivalent, with its 4f electrons held in the core, so their moment and levels are left out. Its PAW file is pslibrary's, regenerated with an added f projector that was set by agreement with VASP."], "caution": "Some of these results are doubtful; see the notes after them.", "structure": {"cell": {"a": 7.961, "b": 18.033, "c": 3.604}, "sites": [["Er", "2a", 0, 0, 0], ["Er", "4g", 0.1178, 0.4167, 0], ["Er", "4g", 0.2453, 0.2197, 0], ["Pd", "4h", 0.0295, 0.3045, 0.5], ["In", "4h", 0.0759, 0.8504, 0.5], ["In", "4h", 0.2089, 0.5681, 0.5]], "relaxed_in": "r²SCAN", "starting_structure": "a calculated one from the Materials Project"}, "values": {"sites": {"Er1": {"Vzz_1e21_V_per_m2": null}, "Er2": {"Vzz_1e21_V_per_m2": null}, "Er3": {"Vzz_1e21_V_per_m2": null}, "Pd": {"Vzz_1e21_V_per_m2": 11.5, "asymmetry": 0.41, "isotope": "105Pd", "quadrupole_coupling_size_MHz": 184, "highest_NQR_line_MHz": 53.4}, "In1": {"Vzz_1e21_V_per_m2": -9.75, "asymmetry": 0.45, "Vzz_axis": "towards a neighbouring Pd", "isotope": "115In", "quadrupole_coupling_size_MHz": 182, "highest_NQR_line_MHz": 29.8}, "In2": {"Vzz_1e21_V_per_m2": -9.38, "asymmetry": 0.37, "Vzz_axis": "towards a neighbouring Pd", "isotope": "115In", "quadrupole_coupling_size_MHz": 175, "highest_NQR_line_MHz": 28.9}}}, "ground_state": {"method": "r²SCAN", "program": "our DFT code", "energy_above_hull_meV_per_atom": 0, "magnetic_order_without_4f_moments": "none"}, "notes_on_the_results": {"notes": ["In 10²¹ V/m², Vzz comes out as −3.72 (asymmetry 0.95) at Er1, +4.92 (asymmetry 0.17) at Er2 and +13.8 (asymmetry 0.33) at Er3. That isn't given as a value, since the 4f electrons are frozen as a round shell, which leaves out their own gradient.", "By Löwdin's projections, In1's p orbital along the axis of Vzz holds 0.91 electrons, and the two across it 0.76 each on average; In2's p orbital along the axis of Vzz holds 0.91 electrons, and the two across it 0.76 each on average. These counts move charge from anions to cations, so they compare only between sites with like neighbours, and to about 0.03 electron. In our tests an imbalance of under 0.2 electron followed the gradient poorly.", "At Pd, a coarser mesh of k-points may change the gradient by up to a quarter, or by 0.04 × 10²¹ V/m² where it is small.", "Where the asymmetry is near 1, Vzz's sign and axis say little."]}, "run_times": {"this_property": ["Our DFT code, r²SCAN single point with electric field gradients, 2 runs (22 atoms): 34 s (180 k-points) and 50 s (360 k-points) on 16 vCPUs (AMD EPYC).", "Our DFT code, r²SCAN single point (22 atoms, 180 k-points): 49 s on 16 vCPUs (AMD EPYC).", "Together these used 35 vCPU-minutes."]}}